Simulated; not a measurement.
{"formula": "HgS", "space_group": "P3_221", "property": "point defect", "of": {"defect": "interstitial H"}, "method": {"name": "HSE06 supercell at one k-point, with the atoms relaxed from where r²SCAN+rVV10 left them after a search in PBEsol, and corrected for its size, with r²SCAN+rVV10's changes of energy in a larger supercell of 144 atoms", "program": "VASP 6.6.1, with our DFT code for the band gap and the permittivities, and pydefect 0.10.1 for the correction", "known_error": "Hydrogen's levels were 0.09 eV from measured ones on average in eight semiconductors; those tests had no larger supercell and no relaxation in the hybrid."}, "notes": ["Charges from +1 to −1 were calculated, in a supercell of 54 atoms whose images lie 12.0 Å apart. There, at one mean-value k-point, away from Γ, VASP relaxed 13 defect structures with PBEsol, and then, with r²SCAN+rVV10, the best at each charge that the defect held. A relaxation stops, often at its first step in the second functional, once it is predicted to gain under 4 meV more in the first or 8 meV in the second, and that gain is counted. One that runs out of steps may have up to 50 meV left. The size correction (after Kumagai and Oba) uses a static permittivity of 15 to 21 by axis.", "Only the nearest neighbours are listed, so longer bonds may be left out.", "The remaining notes are on the crystal's structure and ground state.", "The gap in r²SCAN+rVV10 is typically 20 to 30% too narrow, by our tests."], "values": {"host_band_gap_eV": 2.3, "stable_charges": [1, -1], "transition_levels": [{"charges": "+1/-1", "above_valence_band_eV": 2.07, "below_conduction_band_eV": 0.23}]}, "structure": {"cell": {"a": 4.161, "c": 9.534}, "sites": [["Hg", "3a", 0.2768, 0, "2/3"], ["S", "3b", 0.5076, 0, "1/6"]], "relaxed_in": "r²SCAN+rVV10", "starting_structure": "a measured one from the Crystallography Open Database"}, "ground_state": {"method": "r²SCAN+rVV10", "program": "our DFT code", "energy_above_hull_meV_per_atom": 0, "magnetic_order": "none"}, "notes_on_the_results": {"notes": ["VASP then relaxed the perfect cell and two of the defect's structures in HSE06, on the same lattice but without dispersion forces. The perfect cell's atoms moved by up to 0.03 Å, which gained 0.07 eV, and the defect's structures were given the same moves beforehand. The valence-band top is the perfect cell's highest level, moved by r²SCAN's step from its k-point to the true top. The gap of 2.30 eV is HSE06's by our DFT code on r²SCAN's structure, plus the 0.09 eV by which relaxing widened it at the cell's k-point. These values leave out spin–orbit coupling, which narrows the ground state's gap by 0.02 eV.", "With r²SCAN+rVV10, VASP also relaxed the states that are stable or nearly so in a larger supercell, of 144 atoms whose images lie 15.7 Å apart, and corrected them likewise. That changed their energies by +0.05 eV at +1 and −0.08 eV at −1. HSE06 wasn't run in that cell, and its energies at those charges are given the same changes.", "As the Fermi level rises through the gap, the defect's charge goes from +1 to −1. (+1/−1) lies 2.07 eV above the valence-band top and 0.23 eV below the conduction-band bottom. It takes more than one electron at once (negative U), and there the charge 0 lies 0.21 eV higher by a hydrogen-like estimate.", "Counting from the valence-band top, the study from r²SCAN+rVV10's energies, in HSE06's gap of 2.21 eV on r²SCAN's structure, has (+1/−1) at 1.92 eV.", "At a charge of +1, it has 1 S at 1.35 Å. At a charge of −1, it has 1 Hg at 1.63 Å.", "The defect's own relaxation in HSE06 gained 0.02 eV at +1 and 0.03 eV at −1.", "From H₂ gas at 1000 K and 1 bar, whatever else that would form, H⁺ costs −0.07 eV with the Fermi level at the valence-band top."]}, "run_times": {"this_property": ["Our DFT code, r²SCAN single point, 2 runs (6 atoms): 6 s (72 k-points) and 11 s (300 k-points) on 4 vCPUs (AMD EPYC).", "Our DFT code, r²SCAN single point with band energies, 4 runs (6 atoms): from 6 s (72 k-points, bands at 12 k-points) to 11 s (72 k-points, bands at 69 k-points) on 4 vCPUs (AMD EPYC), summing to 30 s.", "Our DFT code, HSE06 single point with band energies (6 atoms, 72 k-points, bands at 2 k-points): 20 s on 16 vCPUs (AMD EPYC).", "Our DFT code, r²SCAN DFPT Γ-point phonons, permittivity and Born charges with their ground state (6 atoms, 144 k-points, further k-points of its own for the field's response): 19 s on 16 vCPUs (AMD EPYC).", "pydefect, finite-size charge corrections, 16 runs: 2 to 4 s each on 4 vCPUs, summing to 37 s.", "Its runs, timed or not, include those on the perfect crystal, and the semilocal search for the defect's structures."]}}